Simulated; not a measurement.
{"formula": "Pd8Au2B", "space_group": "Imm2", "property": "orbital make-up of the electronic states", "method": {"name": "r²SCAN, with Löwdin's projections of the states", "program": "our DFT code", "known_error": "In our tests on 61 crystals, our DFT code and VASP agreed within 0.05 eV on a centre and 1 point on a share nine times in ten, but another choice of orbitals often changes a share by 10 to 60% of itself, and typically moves a centre by 0.1 eV, or by 0.3 for an early metal's d and 0.7 for a metal's p."}, "notes": ["Our DFT code projects the states on free atoms' orbitals, made orthogonal by Löwdin's method, and our own script averages over energy, so counts and shares are approximate.", "A shell's centre is the mean energy of the middle 80% of its filled states, over all its element's atoms, and its marks are the means around their 10% and 90% points. Its count includes its share of the bonds, so a formally empty shell has one too.", "Energies are from the Fermi level, and states are counted down to −12 eV, or −17 for B 2p. A shell may have gaps between its marks, so its centre is a mean and needn't be a level. Weight in a distant band can pull a mark far out, and the centre too.", "Densities of states are of both spins, and are converged to about 5%, except beside narrow peaks and in dips. Those at the Fermi level are averaged over about 0.1 eV, so beside a steep edge they take in its tail.", "The rest of the states lies in shells that aren't named, such as most elements' outer s, or in no orbital, as between the atoms. Most metals' empty p shells aren't projected on, so their neighbours' counts and shares take in part of that weight.", "These states are calculated without spin–orbit coupling, which would split Au 5d."], "values": {"filled_shells": {"Pd 4d": {"electrons_per_atom": 9.3, "centre_eV": -2.4, "lower_mark_eV": -4.9, "upper_mark_eV": -0.5}, "Au 5d": {"electrons_per_atom": 9.7, "centre_eV": -3.91, "lower_mark_eV": -5.2, "upper_mark_eV": -1.2}, "B 2p": {"electrons_per_atom": 2.2, "centre_eV": -4.72, "lower_mark_eV": -5.8, "upper_mark_eV": -1.9}}, "states_at_the_fermi_level_per_eV_per_atom": 0.67, "mean_states_per_eV_per_atom_in_ranges_from_the_fermi_level": {"−1.5 to 0 eV": 1.64, "−0.3 to 0 eV": 1.18, "0 to 0.3 eV": 0.37, "0 to 1.5 eV": 0.3}, "shares_at_the_fermi_level_percent": {"Pd 4d": 82, "Au 5d": 5, "B 2p": 1, "the rest": 12}, "states_at_the_fermi_level_per_eV_per_atom_of_its_element": {"Pd 4d": 0.76, "Au 5d": 0.19, "B 2p": 0.091}}, "structure": {"cell": {"a": 5.508, "b": 12.652, "c": 4.706}, "sites": [["Pd", "4c", 0.2514, 0, 0], ["Pd", "4d", 0, 0.1905, 0.0009], ["Pd", "8e", 0.2498, 0.1126, 0.5044], ["Au", "4d", 0, 0.3084, 0.5018], ["B", "2a", 0, 0, 0.3386]], "relaxed_in": "r²SCAN", "starting_structure": "a calculated one from the Alexandria database"}, "ground_state": {"method": "r²SCAN", "program": "our DFT code", "energy_above_hull_meV_per_atom": 48, "magnetic_order": "none"}, "notes_on_the_results": {"notes": ["Within 1.5 eV of the Fermi level the density of states, per eV and atom and averaged over about 0.1 eV, is highest (1.96) at −0.60 eV. Within 1.5 eV of the Fermi level it is lowest (0.26) at +0.65 eV."]}, "run_times": {"this_property": ["Our DFT code, r²SCAN single point with density of states (11 atoms, 8×8×8 k-mesh, 15×15×15 k-mesh for the density of states): 62 s on 16 vCPUs (AMD EPYC)."]}}